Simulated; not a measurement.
{"formula": "La4N2TeSe2", "space_group": "C2/m", "property": "dielectric response", "method": {"name": "r²SCAN perturbation theory for the field, and r²SCAN+rVV10 finite displacements for the vibrations, at 0 K", "program": "dft", "known_error": "In our tests against measurements, in r²SCAN, electronic permittivities of main-group and closed-shell compounds were typically 4% too high (65 crystals), and static ones under 20 were 4% off (85, mostly measured at room temperature)."}, "notes": ["In our tests on crystals that have gaps under 1.5 eV and no Pb or Bi, the electronic permittivity was up to 40% off.", "The indices and the reflectance, at normal incidence, hold well below the gap and above the vibrations, and the polarisability is by Clausius and Mossotti's relation. A single permittivity is a mean over directions, and the single index and the reflectance follow from the mean electronic permittivity. The principal indices are listed lowest first, and the birefringence is their spread.", "Tensors have x along a and y in the plane of a and b, and a Born tensor is that of the atom at its site's listed position, with a row for each direction of the field. An element's sites are numbered in the structure's order.", "The listed frequencies are harmonic, at Γ and transverse, with each degenerate set given once. Stability away from Γ wasn't calculated.", "The values leave out spin–orbit coupling.", "The remaining notes are on the crystal's structure and ground state.", "The gap in r²SCAN+rVV10 is typically 20 to 30% too narrow, by our tests."], "caution": "Some of these results are doubtful; see the notes after them.", "values": {"static_permittivity": 17.5, "electronic_permittivity": 6.69, "ionic_permittivity": 10.8, "refractive_index": 2.59, "principal_refractive_indices": [2.5, 2.614, 2.643], "birefringence": 0.143, "reflectance_below_the_gap": 0.196, "electronic_polarisability_Å3_per_formula_unit": 39.8, "static_permittivity_tensor": [[17.3, 0, 0], [0, 20.2, 0], [0, 0, 15.0]], "electronic_permittivity_tensor": [[6.82, 0, 0.09], [0, 6.98, 0], [0.09, 0, 6.26]], "born_charges_e": [{"site": "La1", "mean": 3.88, "tensor": [[3.93, 0, 0.69], [0, 4.45, 0], [0.73, 0, 3.25]]}, {"site": "La2", "mean": 3.92, "tensor": [[4.69, 0, -0.23], [0, 3.59, 0], [-0.19, 0, 3.5]]}, {"site": "N", "mean": -3.88, "tensor": [[-4.79, 0, -0.68], [0, -3.76, 0], [-0.95, 0, -3.1]]}, {"site": "Te", "mean": -2.51, "tensor": [[-1.56, 0, 0.25], [0, -2.48, 0], [0.29, 0, -3.49]]}, {"site": "Se", "mean": -2.66, "tensor": [[-3.05, 0, 0.09], [0, -3.04, 0], [0.26, 0, -1.9]]}], "infrared_active_frequencies_cm-1": [54, 74, 79, 97, 101, 119, 133, 144, 191, 304, 436, 483], "permittivity_that_each_adds": [0.56, 0.52, 0.8, 0.35, 0.5, 1.83, 2.12, 0.95, 0.01, 1.56, 1.08, 0.53], "other_optical_frequencies_cm-1": [60, 87, 97, 105, 108, 112, 153, 161, 191, 358, 367, 554], "highest_polar_longitudinal_frequency_cm-1": 571}, "structure": {"cell": {"a": 16.632, "b": 4.073, "c": 8.637, "beta": 119.39}, "sites": [["La", "4i", 0.2297, 0, 0.3081], ["La", "4i", 0.474, 0, 0.6875], ["N", "4i", 0.3267, 0, 0.6183], ["Te", "2a", 0, 0, 0], ["Se", "4i", 0.117, 0, 0.6704]], "relaxed_in": "r²SCAN+rVV10", "starting_structure": "a calculated one from the Alexandria database"}, "ground_state": {"method": "r²SCAN+rVV10", "program": "dft", "energy_above_hull_meV_per_atom": 102, "magnetic_order": "none"}, "notes_on_the_results": {"notes": ["The least direct gap is only 1.30 eV in r²SCAN+rVV10, whose gaps are usually too narrow, so the electronic permittivity and the figures that grow with it may be too large. In our tests r²SCAN's ε∞ was 7% above measurement in GaAs, but 29% in Cu₂O, whose band edge has d states.", "Of the 10.8 that the ions add to the mean permittivity, 2.12 comes from the vibration at 133 cm⁻¹ (kinetic energy 56% Se, 29% La and 15% Te), 1.83 from that at 119 cm⁻¹ (49% La, 28% Se and 23% Te) and 1.56 from that at 304 cm⁻¹ (96% N). The lowest vibration that adds 0.1 or more is at 54 cm⁻¹ (44% Se, 29% Te and 24% La), and adds 0.56. The polar vibrations' mean frequency, weighted by what each adds and taken over inverse squares, is 115 cm⁻¹.", "The lowest optical vibration's kinetic energy is 44% Se, 29% Te and 24% La, and the highest one's 97% N.", "The structure's symmetry forbids piezoelectricity."]}, "run_times": {"this_property": ["r²SCAN+rVV10 finite-difference Γ-point phonons with their ground state (9 atoms, 108 k-points): 3.7 min on 16 vCPUs (Intel Xeon).", "r²SCAN DFPT permittivity and Born charges with their ground state (9 atoms, 108 k-points, further k-points of its own for the field's response): 81 s on 16 vCPUs (Intel Xeon).", "Together these used 81 vCPU-minutes."]}}